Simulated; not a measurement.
{"formula": "AcTcO4F2", "space_group": "P1", "property": "Bader charges", "method": {"name": "r²SCAN, with Bader's analysis of the density", "program": "our DFT code", "known_error": "In our tests on over 100 crystals, our DFT code's and VASP's mean charges of an element differed by 0.01 e in the median, and by about 0.3 e at most, in perchlorates, where our DFT code's match a calculation with all the electrons."}, "notes": ["A Bader charge is not an oxidation state: in a salt it's usually smaller, and in an alloy it also counts how the atoms share the space.", "Our own script averages the atoms' charges, and gives any maximum of the density on a bond between two like atoms of a non-metal or metalloid to those atoms.", "The values leave out spin–orbit coupling.", "The remaining notes are on the crystal's structure and ground state.", "The gap in r²SCAN is typically 20 to 30% too narrow, by our tests."], "structure": {"cell": {"a": 4.712, "b": 4.741, "c": 6.737, "alpha": 73.74, "beta": 85.46, "gamma": 73.84}, "sites": [["Ac", "1a", 0, 0, 0], ["Tc", "1a", 0.4488, 0.3254, 0.493], ["O", "1a", 0.194, 0.6573, 0.377], ["O", "1a", 0.2642, 0.0647, 0.6231], ["O", "1a", 0.6595, 0.3813, 0.6667], ["O", "1a", 0.6745, 0.1895, 0.3095], ["F", "1a", 0.1082, 0.4865, 0.9605], ["F", "1a", 0.534, 0.8706, 0.0252]], "relaxed_in": "r²SCAN", "starting_structure": "a calculated one from the Alexandria database"}, "values": {"mean_charges_e": {"Ac": 2.5, "Tc": 2.63, "O": -0.87, "F": -0.83}, "mean_basin_volumes_Å3": {"Ac": 21.9, "Tc": 11.3, "O": 17.6, "F": 17.0}}, "ground_state": {"method": "r²SCAN", "program": "our DFT code", "energy_above_hull_meV_per_atom": 19, "magnetic_order": "none"}, "run_times": {"this_property": ["Our DFT code, r²SCAN single point with Bader charges (8 atoms, 320 k-points): 12 s on 16 vCPUs (Intel Xeon)."]}}